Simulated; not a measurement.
{"defect": "a dangling bond on C, backed by three Si (a C adatom over a second-layer C)", "passivant": "H", "place": "0.4 Å into the amorphous SiO₂ from interface 1, the Si face, (0001), of 4H-SiC under SiO₂", "stack": "SiO₂ on the polar faces of 4H-SiC (model 2)", "series": ["one dangling bond's passivants (at H182, a dangling bond on C, backed by three Si (a C adatom over a second-layer C)) in a stack of SiO₂ on the polar faces of 4H-SiC (model 2), by the passivant", "H on the dangling bonds in a stack of SiO₂ on the polar faces of 4H-SiC (model 2)"], "model": "The clean cell has 280 atoms and is 11.1 × 11.1 Å in the plane. It repeats 15 Å of 4H-SiC and 11 Å of amorphous SiO₂, with no vacuum. In the plane the 4H-SiC has r²SCAN's lattice constant (a = 3.078 Å). The film is one small, fully bonded network of about 2.3 g/cm³, which stands in for the glass. Interface 1 has 11 Si–O bonds to the film, with one C adatom on three Si. Interface 2 has six C–Si and three C–O bonds to the film. The cell is one of 48 networks that were annealed by switching bonds under a model of springs, with eight H atoms on chosen sorts of site. The learned potential PET-MAD relaxed the lowest, and r²SCAN chose among eight for a low energy, a clean gap, a small field in the channel and a usual density. The cell was aged until 47 anneals and pushes with PET-MAD proposed nothing that r²SCAN put 0.01 eV lower. r²SCAN then relaxed its atoms and its period. A real interface has many local structures, and this is only one. The disorder of so small a cell leaves a built-in field of about 0.6 V/nm in the film, in HSE06, which shifts its levels with depth.", "method": "Plane-wave PAW DFT in our DFT code, with waves that fade out about a cutoff of 510 eV and end at 561, the one k-point (¼, ¼, ¼) and 0.01 eV of Gaussian smearing. The meta-GGA r²SCAN and the screened hybrid HSE06 each relaxed all the atoms, at a fixed lattice. The learned potential PET-MAD, which knows no charge, relaxed 12 starts of the bare defect and 13 with the passivant, and proposed their forms. Rough neutral single points, and then the relaxed states' orbitals, suggested which charges could be stable with the Fermi level between about -1.6 and 4.7 eV on HSE06's scale below. No charge past ±4 was tried, nor past ±2 in a cell that differs from the clean one only by an O atom or an added H. r²SCAN relaxed the likeliest forms, and any that were built by rule, with the charge +1, 0 or −1 when bare and +2, +1 or 0 with the passivant. In each charge that the passivated one held, it also relaxed any new form among the lowest two that another learned potential found from those forms and 32 or more distortions. HSE06 relaxed the lowest of them, and further starts. Each charge's lowest state was then solved again with a free spin and a search for lower electronic states. A charge counts only if it stays at the defect, and its periodic images are removed by this study's own solution of Komsa and Pasquarello's model for layered dielectrics. The single points are only of the charges that HSE06 holds. So small a cell can't show a shallow level. A layer's band edges are calculated apart, in the same functional on a k-mesh, and lined up by the potential at its inner atoms. They are the bulk material's, and lack a thin layer's confinement, though a monolayer's are those of the lone sheet. A crystal's have r²SCAN's shift from spin–orbit coupling, which nothing else has, and a glass's lie in the tails of its bands. No energy has vibrations or temperature.", "known_errors": "Against 10 measured activation energies of H₂'s reaction with dangling bonds and of the H's loss, with zero-point terms, HSE06 was 0.35 eV off on average (16% of their size). That missed our marks, but beat predicting no change between like cases. The others' mean misses were: HISS 0.36 eV (17%), r²SCAN 0.39 eV (18%). At the Si and Ge of a channel, its barriers counted from H₂ in the gas were on average 0.33 eV too low (21%), and its energies to free an H atom 0.48 eV too high (18%). Some of the measured barriers count from H₂ dissolved in the oxide, which could move that first error by 0.1 eV (6%) either way. Those are all in Si, SiGe, SiC or SiO₂, and no other material's, passivant's or step's energy was checked. r²SCAN's anharmonic X–H stretches were on average 2.6% from 12 measured ones, some of them on free surfaces. That failed our check, as it did no better between like cases than predicting no change. Against 10 measured levels of dangling bonds at Si and SiC under SiO₂, HSE06 was 0.58 eV off on average (28% of the gap). That failed our check, as it did no better between like cases than predicting no change. On Si its +1/0 levels were on average 0.31 eV too low (28%), and its 0/−1 levels 0.13 eV too high (12%). On SiC those of a C adatom over a second-layer C, which may not be the measured centre, were 2.01 eV too high (62%). On the hollow site, which was tried afterwards, its +1/0 level was 0.43 eV too low (13%), and its 0/−1 level 0.92 eV too high (28%). Against 46 measured levels of main-group defects in bulk crystals, placed in the middle of such stacks' channels, HSE06 gave a value for 43, and was 0.13 eV off on average (7% of the gap). That missed our marks, but beat predicting no change between like cases. Against 24 measured levels of transition metals placed likewise, HSE06 was 0.18 eV off on average (13% of the gap). That passed our check. Against 9 measured levels in insulators, which are less surely assigned, HSE06 gave a value for 7, and was 0.54 eV off on average (8% of the insulator's calculated gap), mostly too low. That missed our marks, but beat predicting no change between like cases. Against 36 measured valence offsets at insulators, HSE06 was 0.73 eV off on average (36% of their size), mostly too low. That missed our marks, but beat predicting no change between like cases. HSE06's isotropic hyperfine couplings were a median of 22% from 9 measured ones. That missed our marks, but beat predicting no change between like cases. This stack's HSE06 barrier for holes from 4H-SiC into amorphous SiO₂, at its (0001) face, is 0.59 eV (21%) under the median of 4 laboratories' measurements, which span 1.1 eV. This stack's HSE06 barrier for electrons from the valence edge of 4H-SiC into amorphous SiO₂, at its (0001) face, is 0.77 eV (13%) under one laboratory's measurement. A 4×4 k-mesh moved r²SCAN's formation energies of seven defects by up to 0.03 eV (about 1%) in a stack on Si that is 12 Å wide, and a Si vacancy's by 0.18 eV (about 5%) in one of 11 Å. The search for forms had one round unless the method says two, and it can miss a lower one, above all in a glass. After one round, a harder search put some charge over 0.1 eV lower in r²SCAN in 18 of 70 random defects, by 0.55 eV on average (19% of those formation energies) and up to 1.3. After two, a third round did so in 8 of 50 others, by 0.47 eV on average (23% of those formation energies) and up to 1.0. A state with fewer than two unpaired electrons had our DFT code's light search for lower electronic states, and its standard one lowered none of 180 such states. In 139 defects, VASP's r²SCAN levels on the same structures differed by 0.02 eV on average (0.8% of the first layer's HSE06 gap). In 73 cases drawn at random, a wider search from another seed found a passivated form over 0.1 eV lower in r²SCAN for 21, by up to 3.44 eV (74% of its binding energy). In 69 cases, VASP's r²SCAN binding energy on the same structures differed by 0.03 eV on average (0.5%).", "notes": ["The passivated site is the clean stack's own, which was built round this H.", "In each charge the search preferred forms in which the passivant stays as a cap on that atom. One with other bonds can be lower.", "The lone interstitial: In HSE06's charge +1 it brings the new bond C98–H281. In HSE06's charge −1 it brings the new bonds Si78–H281, Si79–H281 and Si83–H281.", "Where a charge has rebonded, that goes into its binding and reaction energies too.", "At a level outside the gap of 4H-SiC, one of the two charges would in time give its carrier to those bands. It stays at the defect here, since this thin cell's gap is wider or its own atoms hold it.", "Bare: The defect may have further levels in its own layer's wider gap, since a charge whose orbital lies in the bands of 4H-SiC can't be kept on it here.", "With the passivant: In HSE06's charge +2 and +1 every held start rebonded, so that the defect left the site at which it was made, or spread into the glass. A level to a charge that stayed includes that rearrangement, which needn't be undone when the carrier returns.", "With the passivant: The defect may have further levels in its own layer's wider gap, since a charge whose orbital lies in the bands of 4H-SiC can't be kept on it here."], "conventions": "Edges, levels and orbitals count from each functional's own valence edge of 4H-SiC, where that layer comes nearest to the bare defect, though a lone interstitial inside that layer counts from the edge at its own place. A built-in field makes that edge vary with depth, which moves any energy that changes the charge. A binding energy is what it takes to remove the passivant, and a reaction energy is negative where passivation gives energy off. An energy at an edge or at mid-gap has the Fermi level there in 4H-SiC, and each defect in its lowest held charge. Atoms keep their numbers in the clean stack, added ones follow those, and z runs across the layers. Each near atom is at its periodic image nearest the defect, so a bond may cross the cell's edge. An IAO charge is an atom's charge in our DFT code's intrinsic atomic orbitals.", "band_edges_eV": {"HSE06": {"4H-SiC": {"valence": 0.0, "conduction": 3.13}, "amorphous SiO₂": {"valence": -2.26, "conduction": 5.21}}, "HISS": {"4H-SiC": {"valence": 0.0, "conduction": 3.67}, "amorphous SiO₂": {"valence": -2.62, "conduction": 5.92}}, "TASK": {"4H-SiC": {"valence": 0.0, "conduction": 2.96}, "amorphous SiO₂": {"valence": -2.05, "conduction": 6.45}}, "r²SCAN": {"4H-SiC": {"valence": 0.0, "conduction": 2.6}, "amorphous SiO₂": {"valence": -1.85, "conduction": 4.52}}, "G₀W₀ from HSE06, in the bulk crystal, on HSE06's scale, with no like correction to the defect's levels": {"known_error": "G₀W₀'s edges aren't shown to be better than the hybrids'. It has no vertex terms or vibrations, its gap of Si is 1.41 eV, or 26% over the 1.12 measured at room temperature, and a start from r²SCAN made seven crystals' gaps 6 to 15% narrower.", "4H-SiC": {"valence": -0.68, "conduction": 3.01}}}, "binding_energy_eV": {"against a free H atom": {"with both in charge +1": {"HSE06": 2.09, "HISS": 2.17, "r²SCAN": 2.16}, "with both in charge 0": {"HSE06": 4.68, "HISS": 4.71, "r²SCAN": 4.61}, "at the valence edge": {"HSE06": 3.6, "HISS": 3.97, "r²SCAN": 3.17}, "at mid-gap": {"HSE06": 3.72, "HISS": 3.67, "r²SCAN": 3.86}, "at the conduction edge": {"HSE06": 4.68, "HISS": 4.71, "r²SCAN": 4.61}}, "against interstitial H, as found at one place 7.2 Å into the 4H-SiC": {"at the valence edge, where HSE06 gives that the charge +1": {"HSE06": 1.87, "r²SCAN": 1.81}, "at mid-gap, where HSE06 gives that the charge +1": {"HSE06": 3.56, "r²SCAN": 3.8}, "at the conduction edge, where HSE06 gives that the charge −1": {"HSE06": 3.57, "r²SCAN": 3.56}}}, "reaction_energy_at_mid-gap_eV": {"exchanging atoms with H₂ molecules": {"HSE06": -1.45, "HISS": -1.4, "r²SCAN": -1.53}}, "effect on the gap of 4H-SiC": {"bare, it has a deep level in the gap; with the passivant, it has a deep level in the gap, with a charge that has rebonded": ["HSE06", "HISS", "TASK", "r²SCAN"]}, "lowest_held_charges_as_the_Fermi_level_rises_through_that_gap": {"bare": {"HSE06": ["+1", "0"], "HISS": ["+1", "0"], "TASK": ["+1", "0"], "r²SCAN": ["+1", "0"]}, "passivated": {"HSE06": ["+2", "0"], "HISS": ["+2", "0"], "TASK": ["+2", "0"], "r²SCAN": ["+2", "0"]}}, "charge_transition_levels_eV": {"bare": {"+1/0": {"HSE06": 2.53, "HISS": 2.88, "TASK": 2.17, "r²SCAN": 2.05}, "0/−1": {"HSE06": 3.37, "HISS": 3.91, "TASK": 3.04, "r²SCAN": 2.94}}, "passivated": {"+2/+1, which are never the lowest together in HSE06": {"HSE06": 1.51, "HISS": 1.8, "TASK": 1.26, "r²SCAN": 1.01}, "+2/0": {"HSE06": 0.72, "HISS": 1.07, "TASK": 0.34, "r²SCAN": 0.31}, "+1/0, which are never the lowest together in HSE06": {"HSE06": -0.07, "HISS": 0.34, "TASK": -0.58, "r²SCAN": -0.4}}}, "agreement_of_the_functionals": {"spread_of_the_binding_energy_at_mid-gap": "0.19 eV, or 5% of HSE06's binding energy", "all_give_the_reaction_with_the_elements_one_sign": true}, "bare_at_mid-gap_in_HSE06": [{"charge": "+1", "net_spin_moment_mu_B": 0, "atoms": [{"atom": "C181", "bonds_angstrom": {"C162": 1.685, "Si179": 1.902, "Si176": 1.906, "Si178": 1.909}, "bond_angles_degrees": [62.1, 62.4, 62.7, 100.2, 100.2, 100.5], "iao_charge": -0.63, "iao_charge_in_the_clean_stack": -0.77}], "new_bonds_angstrom": {"C162–C181": 1.68}, "largest_move_of_a_host_atom_angstrom": {"within 5 Å": 0.46, "beyond": 0.03}, "included_correction_for_periodic_images_eV": 0.09}], "passivated_in_HSE06": [{"charge": "+2", "net_spin_moment_mu_B": 0, "atoms": [{"atom": "C181", "bonds_angstrom": {"H182": 1.091, "C162": 1.684, "Si176": 1.856, "Si178": 1.858}, "bond_angles_degrees": [65.2, 65.6, 107.9, 113.0, 122.1, 124.0], "iao_charge": -0.62, "iao_charge_in_the_clean_stack": -0.77}, {"atom": "H182", "bonds_angstrom": {"C181": 1.091}, "iao_charge": 0.23, "iao_charge_in_the_clean_stack": 0.19}, {"atom": "Si179", "bonds_angstrom": {"C154": 1.782, "C165": 1.782, "C162": 1.794}, "bond_angles_degrees": [117.8, 118.1, 124.0], "iao_charge": 1.25, "iao_charge_in_the_clean_stack": 1.01}], "distances_across_the_defect_angstrom": {"C181–H182": 1.09}, "new_bonds_angstrom": {"C162–C181": 1.68}, "broken_bonds_angstrom": {"Si179–C181": 2.8}, "largest_move_of_a_host_atom_angstrom": {"within 5 Å": 0.79, "beyond": 0.07}, "included_correction_for_periodic_images_eV": 0.28}, {"charge": "+1", "net_spin_moment_mu_B": 1, "atoms": [{"atom": "C181", "bonds_angstrom": {"H182": 1.091, "C162": 1.732, "Si176": 1.85, "Si178": 1.851}, "bond_angles_degrees": [64.1, 64.5, 107.2, 109.5, 120.8, 122.8], "iao_charge": -0.62, "iao_charge_in_the_clean_stack": -0.77}, {"atom": "H182", "bonds_angstrom": {"C181": 1.091}, "iao_charge": 0.22, "iao_charge_in_the_clean_stack": 0.19}, {"atom": "Si179", "bonds_angstrom": {"C154": 1.846, "C165": 1.85, "C162": 1.876}, "bond_angles_degrees": [108.7, 109.0, 115.3], "iao_charge": 0.83, "iao_charge_in_the_clean_stack": 1.01}], "distances_across_the_defect_angstrom": {"C181–H182": 1.09}, "new_bonds_angstrom": {"C162–C181": 1.73}, "broken_bonds_angstrom": {"Si179–C181": 2.68}, "largest_move_of_a_host_atom_angstrom": {"within 5 Å": 0.67, "beyond": 0.06}, "hirshfeld_spins": {"Si179": 0.53}, "hyperfine_couplings_MHz": [{"atom": "Si179", "isotope": "Si-29", "isotropic": -693.8, "principal_values": [-834.0, -624.6, -622.8]}, {"atom": "C165", "isotope": "C-13", "isotropic": 33.9, "principal_values": [27.3, 27.6, 46.8]}, {"atom": "C154", "isotope": "C-13", "isotropic": 32.5, "principal_values": [26.7, 27.0, 43.8]}, {"atom": "C181", "isotope": "C-13", "isotropic": 24.7, "principal_values": [18.2, 18.8, 37.1]}], "localised_orbitals": [{"eV": 0.58, "spin": "up", "filling": 1.0, "share_on_the_near_atoms": 0.65, "largest_shares": {"Si179": 0.43, "C165": 0.08, "C154": 0.08, "H182": 0.07}}, {"eV": 2.94, "spin": "down", "filling": 0.0, "share_on_the_near_atoms": 0.47, "largest_shares": {"Si179": 0.27, "C181": 0.05, "C165": 0.04, "H182": 0.04}}], "included_correction_for_periodic_images_eV": 0.08}, {"charge": "0", "net_spin_moment_mu_B": 0, "atoms": [{"atom": "C181", "bonds_angstrom": {"H182": 1.084, "Si176": 1.996, "Si179": 2.002, "Si178": 2.006}, "bond_angles_degrees": [82.6, 82.8, 82.9, 130.0, 130.1, 130.6], "iao_charge": -0.77, "iao_charge_in_the_clean_stack": -0.77}, {"atom": "H182", "bonds_angstrom": {"C181": 1.084}, "iao_charge": 0.19, "iao_charge_in_the_clean_stack": 0.19}], "distances_across_the_defect_angstrom": {"C181–H182": 1.08}, "largest_move_of_a_host_atom_angstrom": {"within 5 Å": 0.0, "beyond": 0.0}, "included_correction_for_periodic_images_eV": 0.0, "near_atoms_angstrom": {"C181": [-0.01, -0.01, -0.54], "H182": [0.01, 0.01, 0.54], "Si176": [-1.48, -0.44, -1.81], "Si179": [0.36, 1.46, -1.85], "Si178": [1.09, -1.08, -1.84], "C162": [-0.02, -0.03, -2.85], "O259": [1.64, 1.72, 1.77], "O253": [-0.88, -0.79, 2.81], "O251": [0.84, -2.43, 1.84], "O222": [-2.42, 2.37, -0.21], "O229": [3.29, 0.93, -0.17], "O246": [-2.64, 1.02, 1.97], "Si215": [0.23, -1.88, 3.23], "C158": [-2.14, -2.21, -2.22], "C164": [2.92, -0.76, -2.32], "C165": [2.08, 2.15, -2.38], "C154": [-0.81, 2.89, -2.37], "C159": [-2.93, 0.7, -2.37], "Si202": [-2.18, 0.07, 3.18]}}], "hydrogen's_vibrations_in_r²SCAN": {"charge": "0", "stretches_with_only_that_bond's_atoms_moving_per_cm": [{"bond": "C181–H182", "length_angstrom": 1.085, "with_H": {"harmonic": 3162, "anharmonic_fundamental": 3047}, "with_D": {"harmonic": 2322, "anharmonic_fundamental": 2259}}], "harmonic_modes_of_its_H_with_all_other_atoms_held_per_cm": [920, 927, 3043], "their_zero_point_energy_eV": {"H": 0.303, "D": 0.214}}, "run_times": ["r²SCAN relaxation in our DFT code, 33 runs (279 to 281 atoms): 42 to 1,291 s each on 16 vCPUs (AMD EPYC, Intel Xeon).", "search of the defect's forms with the learned potential PET-MAD, 4 runs (279 to 281 atoms): 281 to 588 s each on 16 vCPUs (AMD EPYC, Intel Xeon).", "r²SCAN single point with a search for lower states in our DFT code, 10 runs (279 to 281 atoms): 78 to 610 s each on 16 vCPUs (AMD EPYC, Intel Xeon).", "r²SCAN rough single points on the proposed forms in our DFT code, 9 runs (279 to 281 atoms): 28 to 99 s each on 16 vCPUs (AMD EPYC).", "HSE06 relaxation in our DFT code, 4 runs (280 atoms): 280 to 1,485 s each on 16 vCPUs (AMD EPYC, Intel Xeon).", "HSE06 single point with a search for lower states in our DFT code, 6 runs (279 to 281 atoms): 28 to 41 s each on one H200.", "HSE06 relaxation in our DFT code, 8 runs (279 to 281 atoms): 12 to 23 s each on one H200.", "HISS single point with a search for lower states in our DFT code, 4 runs (279 to 280 atoms): 49 to 70 s each on one H200.", "TASK single point with a search for lower states in our DFT code, 7 runs (279 to 280 atoms): 82 to 233 s each on 16 vCPUs (AMD EPYC, Intel Xeon).", "relaxations with a learned potential, and not DFT, 9 runs (280 to 281 atoms): 6 to 17 s each on one shared H100.", "HSE06 single point with a search for lower states in our DFT code, 3 runs (280 atoms): 560 to 792 s each on 32 vCPUs (AMD EPYC, AMD EPYC 9755, Intel Xeon).", "HISS single point with a search for lower states in our DFT code, 3 runs (280 atoms): 616 to 2,355 s each on 32 vCPUs (AMD EPYC, Intel Xeon).", "r²SCAN displacements of hydrogen in our DFT code (280 atoms): 318 s on 16 vCPUs (AMD EPYC).", "HSE06 single point with a search for lower states in our DFT code (281 atoms): 32 s on one H100."]}